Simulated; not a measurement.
{"formula": "BaLa2O4", "space_group": "Fd-3m", "property": "self-trapping of a carrier as a small polaron", "of": {"carrier": "electron"}, "method": {"name": "r²SCAN supercell at one k-point, searched from several distortions in PBEsol, with the carrier's self-interaction avoided by taking its energy from an orbital of the distorted, neutral cell and its forces from a run with a twentieth of it, and corrected for the cell's size", "program": "VASP 6.6.1, with our DFT code for the permittivities, and pydefect 0.10.1 for the correction", "known_error": "In 34 cases in oxides and halides, of which only three were free holes, it agreed with measurement on whether a carrier traps itself."}, "notes": ["The remaining notes are on the crystal's structure and ground state.", "The gap in r²SCAN is typically 20 to 30% too narrow, by our tests."], "caution": "The crystal's structure or ground state is in some doubt; see the notes after the results.", "values": {"trapping_energy_eV": 0.0}, "structure": {"origin_choice": 2, "cell": {"a": 10.492}, "sites": [["Ba", "8a", 0.125, 0.125, 0.125], ["La", "16d", 0.5, 0.5, 0.5], ["O", "32e", 0.2679, 0.2679, 0.2679]], "relaxed_in": "r²SCAN", "starting_structure": "a calculated one from the Materials Project"}, "ground_state": {"method": "r²SCAN", "program": "our DFT code", "energy_above_hull_meV_per_atom": 22, "magnetic_order": "none"}, "notes_on_the_results": {"notes": ["The supercell has 56 atoms, and its images lie 10.5 Å apart. In that cell, at one mean-value k-point, away from Γ, VASP relaxed three starting distortions with PBEsol, and then with r²SCAN the lowest that stayed localised and the likeliest that didn't. In r²SCAN, at that k-point, the undistorted cell's lowest empty orbital is 52% on O, 32% on La and 17% on Ba, counting only what lies within spheres about the atoms, which would miss much of it if it is s-like. The electron's level is the energy of the lowest empty orbital of the distorted, neutral cell.", "A localised electron is only metastable, and costs 0.03 eV more than a free one at the conduction-band bottom. So the trapping energy is given as 0, though that cost is within this method's error. Its level lies 0.81 eV below that edge, and the distortion costs 0.84 eV.", "The carrier is shared by two La, which close from 3.71 to 3.59 Å and hold 22% of its orbital each.", "These energies already include pydefect's correction for the cell's small size, mostly for the ions' polarisation beyond it. It lowers the electron's energy by 0.38 eV and deepens its level by 0.76 eV, but those parts depend on the supercell, and only the totals belong to the crystal. The correction uses a high-frequency permittivity of 3.7, and a static permittivity of 18.3.", "A starting distortion around a single atom was calculated for La and Ba, and for no other element. Much of the conduction-band bottom lies on La, whose 4f levels r²SCAN puts too low, so the result is less certain than usual.", "The remaining notes are on the crystal's structure and ground state.", "The crystal lies 22 meV per atom above another structure of this formula, one from the Materials Project in space group Pnma."]}, "run_times": {"this_property": ["Our DFT code, r²SCAN single point (14 atoms, 3×3×3 k-mesh): 4 s on 4 vCPUs (Intel Xeon 6975P-C).", "Our DFT code, r²SCAN DFPT Γ-point phonons, permittivity and Born charges with their ground state (14 atoms, 3×3×3 k-mesh, further k-points of its own for the field's response): 16 s on 16 vCPUs (AMD EPYC).", "pydefect, finite-size charge corrections, 4 runs: 3 to 7 s each on 4 vCPUs (AMD EPYC), summing to 22 s."]}}